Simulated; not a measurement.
{"formula": "EuCuSF", "space_group": "P4/nmm", "property": "magnetic ordering temperature, exchange couplings and magnons", "method": {"name": "r²SCAN+U (U = 5.4 eV on Eu) linear response, with a classical Monte Carlo", "program": "The DFT code and UppASD 6.0.2", "known_error": "It gave 0.5 to 2.9 times the measured one, and came within a quarter for none."}, "notes": ["These values belong to the calculated collinear order, which may well not be the real one, and another order would have others.", "The spins are turned slightly, with all the electrons free to relax, and the energy is mapped on E = −Σ J e·e over pairs of unit vectors, so a positive J favours parallel spins.", "The Curie–Weiss temperature is much rougher than an ordering temperature, and can have the wrong sign where couplings compete.", "A coupling's neighbours are the number of such pairs that an atom of its first site has, on average.", "With the same couplings, quantum spins S would have mean-field and Curie–Weiss temperatures (S + 1)/S times as large as these classical ones.", "The model leaves out the spins' dipolar energy, which matters where they order at a few kelvin.", "With a U the couplings and magnons may still be too strong. Classical spins order too low, which can hide that in the temperature.", "The remaining notes are on the crystal's structure and ground state.", "r²SCAN can make the volume of a compound of divalent Eu 5% too small.", "r²SCAN puts europium's filled 4f states too high, so the real gap may be much wider than r²SCAN's.", "r²SCAN can choose the wrong magnetic order, or give one to a crystal that really has none."], "caution": "The crystal's structure or ground state is in some doubt; see the notes after the results.", "values": {"curie_temperature_K": 3.5, "mean_field_temperature_K": 4.4, "curie_weiss_temperature_K": 4.4, "model_keeps_the_order": true, "magnon_bandwidth_meV": 0.42, "spin_wave_stiffness_meV_Å2": 1.2, "exchange_stiffness_pJ_per_m": 0.05, "mean_spins_with_what_they_induce_μB": {"Eu": 7.0}, "chief_couplings": [{"pair": "Eu–Eu", "distance_Å": 3.9, "neighbours": 4, "J_meV": 0.12}, {"pair": "Eu–Eu", "distance_Å": 4.08, "neighbours": 4, "J_meV": 0.01}, {"pair": "Eu–Eu", "distance_Å": 5.51, "neighbours": 4, "J_meV": 0.09}, {"pair": "Eu–Eu", "distance_Å": 6.23, "neighbours": 4, "J_meV": 0.03}, {"pair": "Eu–Eu", "distance_Å": 8.32, "neighbours": 8, "J_meV": 0.02}, {"pair": "Eu–Eu", "distance_Å": 9.98, "neighbours": 4, "J_meV": -0.02}]}, "structure": {"origin_choice": 2, "cell": {"a": 3.897, "c": 8.602}, "sites": [["Eu", "2c", 0.25, 0.25, 0.3249], ["Cu", "2a", 0.75, 0.25, 0], ["S", "2c", 0.25, 0.25, 0.8359], ["F", "2b", 0.75, 0.25, 0.5]], "relaxed_in": "r²SCAN", "starting_structure": "a calculated one from the Materials Project"}, "ground_state": {"method": "r²SCAN", "program": "dft", "energy_above_hull_meV_per_atom": 61, "magnetic_order": "ferromagnetic", "kind_of_order_is_decided_in_this_method": false}, "notes_on_the_results": {"notes": ["Europium's couplings are weak, so they can be sensitive to the PAW data, to the U, and to the orbitals on which that acts, which here are orthogonalised pseudo-atomic ones.", "In this calculation it is an insulator.", "All of one atom's couplings add up to: Eu +1.13 meV. The model fades them out between 7 and 14 Å, and each sum is of the faded ones, though the chief couplings are given whole.", "In the model this order is stable against every small turn, so no spiral, canting or other order lies lower.", "The magnons are from linear spin-wave theory without anisotropy. Their stiffness is the geometric mean of three principal values that run from 0.57 to 1.7 meV Å².", "The response is on a k-mesh of 144 points, with a smearing of 0.05 eV.", "The remaining notes are on the crystal's structure and ground state.", "Going by its formulas, the lowest mixture of competing phases holds more trivalent Eu than the crystal does. r²SCAN binds that ion too weakly, and so puts the crystal too low against that mixture.", "The magnetic order is undecided, since the lowest states are too close to rank with confidence.", "The gap depends on the order: in r²SCAN and on the same k-points, another state, with opposed spins and no net moment, has a gap that is 0.15 eV wider."]}, "run_times": {"this_property": ["r²SCAN+U single point (8 atoms, 128 k-points, spin-polarised, light settings): 8 s on 4 vCPUs (AMD EPYC).", "r²SCAN+U single point with exchange couplings (8 atoms, 144 k-points, spin-polarised): 10 min on 4 vCPUs (Intel Xeon).", "UppASD, classical Heisenberg Monte Carlo temperature scan with the model's ground state and spin waves (2 spins and 162 couplings per cell, supercells of some thousands of spins): 1.9 min on 2 vCPUs (AMD EPYC).", "Together these used 44 vCPU-minutes."]}}